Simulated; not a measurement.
{"formula": "AlP", "space_group": "F-43m", "property": "relaxed structure and ground state", "method": {"name": "vdW-DF-cx", "program": "VASP 6.6.1", "in_general": "The crystal is relaxed with density functional theory in VASP, a plane-wave PAW code, using vdW-DF-cx, a nonlocal van der Waals functional, with spin. DFT starts from a learned potential's guess (PET-MAD or PET-OMat) where that lies near the starting structure, and from the starting structure too where the guess goes far. A few collinear magnetic orders are tried wherever a moment survives, and the relaxation keeps the starting symmetry unless such an order lowers it. All this is at 0 K, for perfectly ordered crystals, without zero-point energy, spin–orbit coupling or a Hubbard U. VASP gives the energies, forces and stresses, and our own optimiser moves the atoms and the cell, with the stress corrected for the finite cutoff."}, "structure": {"cell": {"a": 5.483}, "sites": [["Al", "4a", 0, 0, 0], ["P", "4c", 0.25, 0.25, 0.25]], "relaxed_in": "vdW-DF-cx", "starting_structure": "a measured one from the Crystallography Open Database", "before_relaxation": {"space_group": "F-43m", "cell": {"a": 5.451}, "sites": [["Al", "4a", 0, 0, 0], ["P", "4c", 0.25, 0.25, 0.25]]}}, "values": {"volume_Å3_per_atom": 20.61, "density_g_per_cm3": 2.33, "formation_energy_eV_per_atom": -0.618, "band_gap_eV": 1.55, "least_direct_gap_eV": 3.22, "magnetic_order": "none"}, "measured": ["Measured at an unlisted temperature: a = 5.451 Å (Wyckoff, Crystal Structures, volume 1, 1963; COD 9008831). That cell is probably in the old kX units, and so may be 0.2% too short. The relaxed volume is 1.8% larger."], "notes_on_the_results": {"notes": ["Relaxed AlP: space group F-43m, 2 atoms in the primitive cell, 20.61 Å³ per atom, 2.33 g/cm³", "Neighbours: Al has 4 P at 2.37 Å [AlP₄ tetrahedron]. P has 4 Al at 2.37 Å. The shortest Al–Al distance is 3.88 Å.", "Formation energy: −0.618 eV per atom, from fcc Al (space group Fm-3m) and black P (space group Cmce; measured enthalpies start from red P or else from white P, which lies higher).", "Magnetism: no moments survive from a start with parallel spins.", "Band gap (vdW-DF-cx): 1.55 eV, indirect, from Γ to X. The least direct gap is 3.22 eV, at Γ."]}, "run_times": {"this_calculation": ["The learned potential PET-MAD, first guess at the structure, which DFT may not use (2 atoms): 13 s on 4 vCPUs (AMD EPYC).", "VASP, vdW-DF-cx single point, 2 runs (2 atoms): 8 s (5×5×5 k-mesh, spin-polarised, light settings) and 8 s (8×8×8 k-mesh) on 16 vCPUs (AMD EPYC).", "The learned potential PET-OMat, finite-difference Hessian to precondition DFT's relaxation (2 atoms): 9 s on 4 vCPUs (AMD EPYC).", "VASP, vdW-DF-cx relaxation (2 atoms, 5×5×5 k-mesh, 3 steps): 15 s on 16 vCPUs (AMD EPYC).", "VASP, vdW-DF-cx single point with band energies (2 atoms, 6×6×6 k-mesh, bands at 121 k-points): 28 s on 16 vCPUs (AMD EPYC).", "Together these used 17 vCPU-minutes."]}}